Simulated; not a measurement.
{"formula": "DyMn2O5", "space_group": "Pbam", "property": "surface energy and band edges", "of": {"face": "(1 1 0)", "terminations": ["Mn, with 2 O at 0.24 Å and Dy at 0.39 Å beneath it as cut", "2 O, with Mn at 0.68 Å beneath it as cut"]}, "method": {"name": "r²SCAN+U (U = 1.7 eV on Mn) on a slab, with HSE06 for the band edges that are marked so", "program": "our DFT code"}, "notes": ["The cut breaks 12.6 Dy–O (2.32 to 2.46 Å) and 7.9 Mn–O (1.91 to 2.03 Å) bonds per nm², for the two new faces together.", "The slab's two sides differ, so its energy and stress are their means, and any pair of numbers is in the order of the terminations.", "The slab is bare and stoichiometric. A learned potential (PET-OMat) chose its cut and starting positions, from which r²SCAN+U relaxed it, with its middle held.", "The remaining notes are on the crystal's structure and ground state.", "Dy is calculated as trivalent, with its 4f electrons held in the core, so their moment and levels are left out. Its PAW file is pslibrary's, regenerated with an added f projector that was set by agreement with VASP.", "In our tests on oxides, the gap in r²SCAN with a U missed measured ones by 0.5 eV on average, and was about as often too wide as too narrow.", "r²SCAN+U can choose the wrong magnetic order, or give one to a crystal that really has none."], "caution": "Some of these results are doubtful; see the notes after them.", "structure": {"cell": {"a": 7.243, "b": 8.485, "c": 5.684}, "sites": [["Dy", "4g", 0.1369, 0.3287, 0], ["Mn", "4e", 0, 0, 0.2546], ["Mn", "4h", 0.0869, 0.6509, 0.5], ["O", "4f", 0, 0.5, 0.271], ["O", "4g", 0.163, 0.056, 0], ["O", "4h", 0.1513, 0.0676, 0.5], ["O", "8i", 0.1055, 0.7939, 0.2423]], "relaxed_in": "r²SCAN+U (U = 1.7 eV on Mn)", "starting_structure": "a calculated one from the Materials Project", "slab": {"atoms": 192, "thickness_A": 16.5, "surface_cell": {"a": 5.68, "b": 22.31, "gamma": 90.0}}}, "values": {"mean_surface_energy_J_per_m2": null, "ionisation_energy_eV": null, "electron_affinity_eV": null}, "ground_state": {"method": "r²SCAN+U", "program": "our DFT code", "energy_above_hull_meV_per_atom": 0, "magnetic_order_without_4f_moments": "antiferromagnetic"}, "notes_on_the_results": {"notes": ["The slab, or the cell that it's set against, may not have kept the crystal's state of spins and orbitals, since the slab has under a quarter of that cell's gap. So its figures are unreliable, and none is given as a value.", "In the slab's middle, the orbitals that have a U started from the crystal's own filling. Near its faces they went on from a thinner slab's, which had started from that too. The free atoms were slightly shaken. Some or all of the outer Mn ions ended in another filling than the crystal's. The outer ions' other fillings weren't searched, and one may lie lower."], "on_the_method": {"known_error": "None applies, since it gives no value."}}, "run_times": {"this_property": ["The learned potential PET-OMat, first guess at the structure, which DFT may not use (64 atoms): 19 s on 4 vCPUs (AMD EPYC).", "The learned potential PET-OMat, screening and relaxations of candidate slabs, 5 runs: from 12 s (at most 96 atoms) to 10 min (at most 200 atoms, 8 faces) on 16 vCPUs, summing to 17 min.", "Our DFT code, r²SCAN+U relaxation in a fixed cell, 13 runs (spin-polarised): from 2.0 min (128 atoms, 3 k-points, cell with vacuum, 6 steps) to 34 min (192 atoms, 4 k-points, cell with vacuum, 7 steps) on 16 vCPUs, summing to 2.1 h.", "Our DFT code, r²SCAN+U single point, 24 runs (spin-polarised): from 20 s (64 atoms, 24 k-points) to 22 min (192 atoms, 10 k-points, cell with vacuum) on 16 vCPUs, summing to 2.5 h.", "Our DFT code, r²SCAN+U single point, 5 runs (spin-polarised, cell with vacuum): from 15 min (128 atoms, 80 k-points) to 63 min (192 atoms, 30 k-points) on 32 vCPUs, summing to 2.8 h.", "Our DFT code, r²SCAN+U single point with band energies, 5 runs (spin-polarised): from 29 s (64 atoms, 12 k-points, bands at 1 k-point) to 34 min (128 atoms, 20 k-points, bands at 29 k-points, cell with vacuum) on 16 vCPUs, summing to 96 min.", "Our DFT code, HSE06 single point with band energies (64 atoms, 8 k-points, bands at 3 k-points, spin-polarised): 29 min on 32 vCPUs (Intel Xeon).", "Our DFT code, HSE06 single point, 3 runs (128 atoms, 3 k-points, spin-polarised, cell with vacuum): 98 min to 7.8 h each on 32 vCPUs, summing to 15 h.", "Our DFT code, HSE06 single point, unfinished (64 atoms, 9 k-points, spin-polarised, cell with vacuum): 20 h on 16 vCPUs (Intel Xeon).", "Together these used 1023 vCPU-hours.", "These runs were for 6 cuts of its faces together."]}}